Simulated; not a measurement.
{"formula": "TaV3C2", "space_group": "Imma", "property": "optical response and colour of a metal", "method": {"name": "r²SCAN", "program": "dft", "known_error": "In our tests on 21 metals, its reflectance near 633 nm missed the measured one by 4 percentage points in the median, but by 19 to 28 in copper, TiN and AuAl₂, and in an earlier test by 38 in VN."}, "notes": ["The spectrum is that of independent particles, without local fields or spin–orbit coupling. The free electrons' damping isn't calculated, but taken as 0.1 eV. The transitions between bands are smeared by 0.1 eV, and their lifetimes, which would smooth peaks and dips, are left out.", "A reflectance is a flat surface's at normal incidence, and the colour is that of its mirror reflection in daylight. They and ε are means over polarisations. The film is free-standing and has that mean ε, and the sunlight is AM1.5G. The sphere is far smaller than the wavelength, and a value for a range is a mean over photon energy.", "The lowest plasmon is taken as the first energy at which ε₁ rises through zero with an ε₂ under 2, or under 5 if that zero is sharp. The strongest peak of energy loss can lie far higher. Over 8 eV ε₁ often grazes zero, so the plasmon can be many eV wide, and another zero could have counted. Its energy hasn't been tested against measurement."], "structure": {"cell": {"a": 6.057, "b": 6.674, "c": 7.007}, "sites": [["Ta", "4e", 0, 0.25, 0.038], ["V", "4e", 0, 0.25, 0.4488], ["V", "8g", 0.25, 0.5492, 0.25], ["C", "4c", 0.25, 0.25, 0.25], ["C", "4e", 0, 0.25, 0.732]], "relaxed_in": "r²SCAN", "starting_structure": "a calculated one from the Alexandria database"}, "values": {"unscreened_plasma_energy_of_free_electrons_eV": 3.87, "least_unscreened_plasma_energy_over_polarisations_eV": 3.65, "polarisation_of_plasmon_and_onset": "none, as they are those of the mean ε", "lowest_plasmon_eV": 22.32, "interband_onset_eV": null, "reflectance_percent": {"450 nm": 50, "550 nm": 52, "633 nm": 52, "650 nm": 52}, "permittivity_at_633_nm": {"ε1": 3.0, "ε2": 21}, "interband_ε2": {"0.5 eV": 62, "0.75 eV": 39, "1 eV": 35, "1.25 eV": 31, "1.5 eV": 25, "2 eV": 21, "3 eV": 15, "5 eV": 9.6}, "colour_CIELAB": {"L*": 77, "a*": -1, "b*": 1, "C*": 2}, "sunlight_absorbed_by_an_opaque_piece_percent": 43, "daylight_through_a_10_nm_film_percent": 22, "width_of_hyperbolic_range_eV": 0.0, "absorption_of_a_small_sphere_in_water_um2_per_um3": {"400 to 700 nm": 13, "700 to 1350 nm": 5.2}, "mean_interband_ε2_from_800_to_2500_nm": 36}, "ground_state": {"method": "r²SCAN", "program": "dft", "energy_above_hull_meV_per_atom": 106, "magnetic_order": "none"}, "notes_on_the_results": {"notes": ["The free electrons' plasma energy is 3.87 eV (4.0 along a, 4.0 along b and 3.6 along c). The mean ε₁ first rises through zero at 1.57 eV, but with an ε₂ of 24 that is too damped to count as a plasmon. The lowest zero that is sharp, or has little loss, is the plasmon at 22.32 eV.", "The mean ε₂ of the transitions between bands is already over 1 at 0.3 eV, the lowest energy that is looked at, so no onset is given. A clear window, in which it stays under 1 just above the plasmon, is looked for only where the plasmon lies under 5 eV.", "At 633 nm, depending on the polarisation, it reflects 49% along a, 51% along b and 55% along c, a contrast of 7 points by the unrounded values.", "The absorption of a small sphere of it in water has no strong, clear peak between 0.5 and 5 eV, but rises to 45 μm² per μm³ by 5 eV. The sphere's plasmon needs ε₁ near −3.5 and a small ε₂.", "From 2.18 eV to 4.05 eV, ε₁ is negative for one polarisation and positive for another, and that is the widest of several such stretches. But to count as hyperbolic it has to be larger in size than ε₂ in both, and no such range is 0.05 eV wide. Within that stretch it comes nearest at 3.52 eV, where ε is 2.6 + 14i along a, −1.0 + 13i along b and −1.8 + 12i along c."]}, "run_times": {"this_property": ["r²SCAN single point with independent-particle optics (12 atoms, 500 k-points, 87 empty bands): 21 min on 4 vCPUs (AMD EPYC)."]}}